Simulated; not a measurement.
{"formula": "Ca6Zn5Si", "space_group": "Cmmm", "property": "orbital make-up of the electronic states", "method": {"name": "r²SCAN, with Löwdin's projections of the states", "program": "our DFT code", "known_error": "In our tests on 61 crystals, our DFT code and VASP agreed within 0.05 eV on a centre and 1 point on a share nine times in ten, but another choice of orbitals often changes a share by 10 to 60% of itself, and typically moves a centre by 0.1 eV, or by 0.3 for an early metal's d and 0.7 for a metal's p."}, "notes": ["Our DFT code projects the states on free atoms' orbitals, made orthogonal by Löwdin's method, and our own script averages over energy, so counts and shares are approximate.", "A shell's centre is the mean energy of the middle 80% of its filled states, over all its element's atoms, and its marks are the means around their 10% and 90% points. Its count includes its share of the bonds, so a formally empty shell has one too.", "In our tests against measurement (in arXiv:1505.05245 and arXiv:2007.11150), r²SCAN put the d states of Zn and Cd 1.6 to 3.2 eV too high.", "Energies are from the Fermi level, and states are counted down to −17 eV. A shell may have gaps between its marks, so its centre is a mean and needn't be a level. Weight in a distant band can pull a mark far out, and the centre too.", "Densities of states are of both spins, and are converged to about 5%, except beside narrow peaks and in dips. Those at the Fermi level are averaged over about 0.1 eV, so beside a steep edge they take in its tail.", "The empty d shell of Ca is projected on for the shares, and not for the counts.", "The d shell of Ca is wide enough to take in part of the neighbours' states, so its weight at the Fermi level can be too high."], "caution": "Some of these results are doubtful; see the notes after them.", "structure": {"cell": {"a": 5.133, "b": 15.469, "c": 7.273}, "sites": [["Ca", "4k", 0, 0, 0.2548], ["Ca", "8n", 0, 0.3359, 0.2503], ["Zn", "2b", 0.5, 0, 0], ["Zn", "4i", 0, 0.168, 0], ["Zn", "4j", 0, 0.1732, 0.5], ["Si", "2c", 0.5, 0, 0.5]], "relaxed_in": "r²SCAN", "starting_structure": "a calculated one from the Alexandria database"}, "values": {"filled_shells": {"Zn 3d": {"electrons_per_atom": 10.0, "centre_eV": -7.23, "lower_mark_eV": -7.4, "upper_mark_eV": -7.1}, "Si 3p": {"electrons_per_atom": 4.2, "centre_eV": -1.63, "lower_mark_eV": -3.3, "upper_mark_eV": -0.7}}, "states_at_the_fermi_level_per_eV_per_atom": 0.47, "mean_states_per_eV_per_atom_in_ranges_from_the_fermi_level": {"−1.5 to 0 eV": 0.54, "−0.3 to 0 eV": 0.56, "0 to 0.3 eV": 0.51, "0 to 1.5 eV": 0.45}, "shares_at_the_fermi_level_percent": {"Ca 3d": 51, "Si 3p": 4, "the rest": 44}, "states_at_the_fermi_level_per_eV_per_atom_of_its_element": {"Ca 3d": 0.48, "Zn 3d": 0.004, "Si 3p": 0.24}}, "ground_state": {"method": "r²SCAN", "program": "our DFT code", "energy_above_hull_meV_per_atom": 67, "magnetic_order": "none"}, "notes_on_the_results": {"notes": ["Within 1.5 eV of the Fermi level the density of states, per eV and atom and averaged over about 0.1 eV, is highest (0.67) at −0.80 eV. It stays above half of that from −1.78 to +1.03 eV, which reaches beyond those 1.5 eV. Within 1.5 eV of the Fermi level it is lowest (0.33) at +1.10 eV.", "The rest of the states lies in shells that aren't named, such as most elements' outer s, or in no orbital, as between the atoms. At the Fermi level it is so large that the named shells are a poor description. Most metals' empty p shells aren't projected on, so their neighbours' counts and shares take in part of that weight."]}, "run_times": {"this_property": ["Our DFT code, r²SCAN single point with density of states, 2 runs (12 atoms, 245 k-points, 1,764-point k-mesh for the density of states): 29 to 43 s each on 16 vCPUs (AMD EPYC).", "Of these, the runs added for the analysis of the shells (methods run: r²SCAN) used 11 vCPU-minutes.", "Of these, the runs added for the analysis of the Fermi level (methods run: r²SCAN) used 7.7 vCPU-minutes.", "A calculation may also rest on runs that weren't added for it."]}}